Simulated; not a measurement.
{"formula": "C12H32Cl2CuN4O8", "space_group": "P-1", "property": "effective masses", "method": {"name": "r²SCAN+rVV10 without spin–orbit coupling or phonons, as the bare bands' conductivity masses, averaged over each edge's carriers at 300 K", "program": "The DFT code and BoltzTraP2 26.3.1"}, "notes": ["A carrier's mass is the harmonic mean over directions.", "The distance to the next band is the least at one k-point, among the states within 0.1 eV of the edge.", "A density-of-states mass is that of one band with both spins which would hold as many carriers.", "The moments are held in their order, which a real crystal may have lost at 300 K. Another order, even of nearly the same energy, can halve or double a heavy mass.", "Values are capped at 50 mₑ. A heavier mass is only rough, and the interpolation's noise can make it far too light.", "Coordinates of k are in the reciprocal axes of the conventional cell.", "The remaining notes are on the crystal's structure and ground state.", "Without a U, the gap in r²SCAN+rVV10 of a compound with moments on an open d shell can be several times too narrow.", "r²SCAN+rVV10 can choose the wrong magnetic order, or give one to a crystal that really has none."], "caution": "Some of these results are doubtful; see the notes after them.", "structure": {"cell": {"a": 7.693, "b": 8.461, "c": 9.708, "alpha": 65.11, "beta": 66.81, "gamma": 64.48}, "sites": [["N", "2i", 0.0595, 0.1302, 0.7592], ["N", "2i", 0.1496, 0.7685, 0.9413], ["H", "2i", -0.0236, 0.967, 0.7005], ["H", "2i", 0.0446, 0.7102, 0.9663], ["H", "2i", 0.0585, 0.6643, 0.4282], ["H", "2i", 0.1175, 0.5972, 0.2619], ["H", "2i", 0.1729, 0.2981, 0.7826], ["H", "2i", 0.1841, 0.0312, 0.561], ["H", "2i", 0.2522, 0.671, 0.0013], ["H", "2i", 0.2525, 0.3501, 0.4856], ["H", "2i", 0.2732, 0.6977, 0.729], ["H", "2i", 0.3033, 0.8334, 0.2938], ["H", "2i", 0.3419, 0.8058, 0.1134], ["H", "2i", 0.3343, 0.0722, 0.7998], ["H", "2i", 0.3921, 0.8196, 0.7521], ["H", "2i", 0.4198, 0.6128, 0.2676], ["H", "2i", 0.4326, 0.1304, 0.5135], ["H", "2i", 0.455, 0.3027, 0.5558], ["Cu", "1a", 0, 0, 0], ["C", "2i", 0.1041, 0.7079, 0.2991], ["C", "2i", 0.1142, 0.9861, 0.6869], ["C", "2i", 0.2328, 0.1863, 0.732], ["C", "2i", 0.248, 0.809, 0.7708], ["C", "2i", 0.302, 0.7435, 0.2406], ["C", "2i", 0.3486, 0.2455, 0.5614], ["O", "2i", 0.0441, 0.3931, 0.1883], ["O", "2i", 0.2715, 0.1933, 0.0368], ["O", "2i", 0.2961, 0.131, 0.2914], ["O", "2i", 0.3827, 0.3829, 0.0843], ["Cl", "2i", 0.2489, 0.2747, 0.1501]], "relaxed_in": "r²SCAN+rVV10", "starting_structure": "a measured one from the Crystallography Open Database"}, "values": {"electron_mass_mₑ": "over 50", "electron_masses_by_direction_mₑ": {"at 15° from the normal to the ab plane": 23, "at 9° from [1−10]": "over 50", "at 11° from [111]": "over 50"}, "electron_density_of_states_mass_mₑ": 9.6, "effective_density_of_conduction_states_at_300_K_per_cm3": 7.5e+20, "conduction_bottom_at": "zone-boundary point k = (0.5, 0.5, 0.5)", "distance_to_the_next_conduction_band_of_its_spin_eV": 3.09, "distance_to_the_conduction_bottom_of_the_other_spin_eV": 3.08, "hole_mass_mₑ": 40, "hole_masses_by_direction_mₑ": {"at 16° from the normal to the ab plane": 17, "at 8° from [1−10]": "over 50", "at 10° from [111]": "over 50"}, "hole_density_of_states_mass_mₑ": 10, "effective_density_of_valence_states_at_300_K_per_cm3": 8e+20, "valence_top_at": "zone-boundary point k = (0, 0, 0.5)", "distance_to_the_next_valence_band_of_its_spin_eV": 1.72, "distance_to_the_valence_top_of_the_other_spin_eV": 1.52}, "ground_state": {"method": "r²SCAN+rVV10", "program": "dft", "energy_above_hull_meV_per_atom": 435, "magnetic_order": "ferromagnetic", "kind_of_order_is_decided_in_this_method": false}, "notes_on_the_results": {"notes": ["Electrons, whose edge lies at the zone-boundary point k = (0.5, 0.5, 0.5): 23.0 mₑ at 15° from the normal to the ab plane, 91 at 9° from [1−10] and 370 at 11° from [111], with a harmonic mean of 53. Their density-of-states mass, that of one band with both spins which would hold as many carriers as all their valleys do, is 9.62 mₑ. At the edge's own wavevector, the next band of its spin lies 3.53 eV higher. Among the states within 0.1 eV of the edge, that vertical distance falls to about 3.09 eV. The other spin's edge lies about 3.08 eV higher.", "Holes, whose edge lies at the zone-boundary point k = (0, 0, 0.5): 16.9 mₑ at 16° from the normal to the ab plane, 73 at 8° from [1−10] and 440 at 10° from [111], with a harmonic mean of 40.0. Their density-of-states mass, that of one band with both spins which would hold as many carriers as all their valleys do, is 10.0 mₑ. At the edge's own wavevector, the next band of its spin lies 1.79 eV lower. Among the states within 0.1 eV of the edge, that vertical distance falls to about 1.72 eV. The other spin's edge lies about 1.52 eV lower.", "The gap of these bands, 1.52 eV, is well under HSE06's, 3.45, but HSE06 can overstate the gaps of such compounds, so either may be the nearer.", "The remaining notes are on the crystal's structure and ground state.", "Its volume ends 8% smaller than in the measured structure from which it began. The calculation leaves out thermal and zero-point expansion.", "The magnetic order is undecided, since the lowest states are too close to rank with confidence. The spins lie 7.7 Å or more apart and hardly couple, so they would be paramagnetic at all but the lowest temperatures."], "on_the_method": {"known_error": "We have no test on magnets or on crystals of molecules or on bands as narrow as its electrons' and holes', whose masses depend strongly on the functional, and whose real carriers often hop as small polarons."}}, "run_times": {"this_property": ["r²SCAN+rVV10 single point with band energies, 4 runs (59 atoms, 80 k-points, spin-polarised): from 43 s (bands at 40 k-points) to 2.3 min (bands at 320 k-points) on 16 vCPUs (AMD EPYC), summing to 6.0 min.", "BoltzTraP2, band interpolation and Boltzmann transport (59 atoms, 2 bands, 74 irreducible k-points): 2 s on 4 vCPUs (AMD EPYC).", "Together these used 96 vCPU-minutes."]}}